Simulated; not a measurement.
{"what": "Decomposition of AlH2(Me-amd) in the gas", "formula": "AlC4H11N2", "abbreviations": {"HMe-amd": "N,N'-dimethylacetamidine, C4H10N2", "Me-amd": "N,N'-dimethylacetamidinate, C4H9N2"}, "about": "The first step by which one uncharged molecule falls into two, in the gas, which competes with atomic layer deposition. Routes of several steps, chains of radicals, reactions between molecules and those on surfaces weren't searched, and any of them can be far faster. The molecule is a precursor, a co-reactant or a possible by-product of a cycle that deposits a conductor, and may never have been made. Formulas show which atoms are joined, and no multiple bonds.", "method": {"program": "The DFT code, in Gaussian basis sets, with all electrons and scalar relativity (X2C), but for the values that are marked as in plane waves.", "search": "The learned potential OrbMol-v2 searched each species' shapes, conformers and spins. It also ranked the breaking of every bond outside a ring, and the usual eliminations, in which an atom or group moves through a ring of up to six to another that then leaves. It sought the saddles of up to six with low products. DFT followed the loss of each ligand from a metal, and what the potential found likeliest of the rest. Retro-ene steps, those that break two bonds of a ring, and most within one alkyl group weren't searched.", "structures": "The lowest few forms of each low spin, and the saddles, were relaxed in PBE0-D3(BJ), which also gave the harmonic vibrations. That used x2c-TZVPPall on C and H, and the energies' basis on other atoms.", "energies": "Single points on those structures, each with a search for lower electronic states, in x2c-TZVPPall (quadruple zeta from K on) with added diffuse functions, and with no counterpoise correction. Open shells are unrestricted, and so is a singlet where that lowers it. Each species has the spin that is lowest in ωB97M-V, which is the main method, and a saddle has the molecule's. ωB97M(2) is a double hybrid, which can fail badly for a partly filled d shell.", "CCSD(T)": "On restricted Hartree–Fock orbitals, in x2c-TZVPPall, plus MP2's change on going to x2c-QZVPPall with added diffuse functions. Hf to Hg instead have cc-pwCVTZ-PP and cc-pwCVQZ-PP, with core potentials. The valence is correlated, with any shells just under it. It isn't extrapolated to a complete basis.", "plane_waves": "Four functionals that are used on metals' surfaces are shown for comparison, and enter no rate. They are PAW single points on the same structures and spins, with 10 Å or more between periodic images, and cutoffs centred on 510 or 570 eV. RPBE has no dispersion, and optB88-vdW is close kin to rev-vdW-DF2, so their agreement shows little.", "thermal_terms": "An ideal gas of rigid rotors with unscaled harmonic vibrations, in one conformer. The entropy of modes under about 100 cm⁻¹ is damped by Grimme's formula. All the methods share these terms, and the spin–orbit shift.", "charges_and_bond_orders": "Intrinsic charges come from the DFT code's own form of intrinsic atomic orbitals, and bond orders are Wiberg–Mayer indices in similar orbitals.", "rates": "A channel with a saddle has transition-state theory's rate, with no tunnelling. One without is a rough ceiling, as no path was calculated: the equilibrium constant, times the rate at which its products would rejoin at every collision of hard spheres 5 Å across. That ceiling and kT/h cap every channel. A barrier to rejoining, a change of spin or the need to line up can make the real rate lower by powers of ten. Each is then slowed to 100 Pa of N2 by Lindemann and Hinshelwood's formula, with strong collisions and harmonic states. They're forward rates alone, and an error of 10 kJ/mol changes one 8-fold at 300 °C. The shared entropies' error can be tenfold too, and isn't in the spread."}, "check_against_measurements": "A check on 9 measured activation energies (of β-hydride elimination from alkyls of B, Al and Ga, and of the decay of SiH4, Si2H6 and GeH4) missed its marks, as only 5 gave a saddle in PBE0. With ωB97M-V added for such saddles, 9 of the same cases give one, and ωB97M-V is off by a mean of 10 kJ/mol (6.3%), and most on Si2H6, whose saddle lies under its products. Its changes between like molecules are 83% off, and too few are clear for a verdict. On 36 measured main-group bond enthalpies (nearly all to H, halogens or alkyls, and none of them to Ga or In), ωB97M-V is off by a mean of 10 kJ/mol (3.1%), and passes the marks that were set beforehand. Against 5 measured rates of silanes' and aluminium alkyls' eliminations at high pressure, the rates were off by a mean factor of 18.1 in ωB97M-V, 19.8 in PBE0-D3(BJ) and 86.0 in r²SCAN-D4. As free-energy barriers, in ωB97M-V, 8 differences between them of over 0.2 eV (0.68 on average) were 29% off, and 100% had the right sign. So ωB97M-V missed our pass mark (tenfold, with differences under 50% off and 85% right in sign). No transition metal's rate was checked, nor the slowing at low pressure.", "searched": {"starts_of_the_molecule": 28, "channels_ranked_by_the_learned_potential": 12, "saddles_sought": 6, "saddles_that_it_found": 6}, "doubts": ["Some of these results are doubtful; see the notes after them."], "channels": [{"reaction": "AlH2(Me-amd) → AlH(CH3NC(CH2)NCH3) + H2", "how": "H moves from C to H through a ring of 6 atoms, and the bond between that H and Al breaks", "products_less_the_molecule": {"enthalpy_at_298_K_kJ_per_mol": {"ωB97M-V": 156.6, "PBE0-D3(BJ)": 163.1, "r²SCAN-D4": 157.4, "ωB97M(2)": 157.7, "CCSD(T)": 153.4}, "agreement": "They agree on its sign, and span 10 kJ/mol, or 6% of ωB97M-V's.", "the_same_in_plane_waves": {"rev-vdW-DF2": 142.5, "r²SCAN+rVV10": 157.8, "optB88-vdW": 143.7, "RPBE": 141.5}, "PBE0-D3(BJ)_entropy_at_298_K_and_1_bar_J_per_mol_K": 98}, "saddle": {"notes": "It's the lowest of 16 tries with the learned potential, refined in PBE0-D3(BJ). Only the potential's own saddle, which lies close by, was followed downhill to both sides.", "over_the_molecule": {"enthalpy_at_298_K_kJ_per_mol": {"ωB97M-V": 213.1, "PBE0-D3(BJ)": 201.0, "r²SCAN-D4": 193.9, "ωB97M(2)": 215.7, "CCSD(T)": 213.1}, "agreement": "They agree on its sign, and span 22 kJ/mol, or 10% of ωB97M-V's.", "the_same_in_plane_waves": {"rev-vdW-DF2": 184.9, "r²SCAN+rVV10": 193.6, "optB88-vdW": 191.7, "RPBE": 200.1}, "PBE0-D3(BJ)_entropy_at_298_K_and_1_bar_J_per_mol_K": -36}, "in_PBE0-D3(BJ)": {"imaginary_wavenumber_cm⁻¹": 586, "breaking": [{"bond": "C–H", "length_Å": 1.69, "PBE0_order": 0.28}, {"bond": "Al–H", "length_Å": 1.954, "PBE0_order": 0.33}], "forming": [{"bond": "H–H", "length_Å": 0.934, "PBE0_order": 0.56}], "atoms_Å": "Al 0.000 0.000 0.000; C -0.605 -2.937 0.530; H -1.504 -3.550 0.640; H -0.024 -3.028 1.457; H -0.014 -3.363 -0.281; N -0.941 -1.578 0.203; C -1.680 -0.829 1.086; C -1.833 -1.164 2.423; H -1.777 -2.202 2.724; H -2.385 -0.505 3.080; H -0.251 -0.577 2.323; N -1.673 0.467 0.632; C -2.199 1.516 1.464; H -2.101 2.468 0.942; H -1.681 1.602 2.428; H -3.261 1.359 1.669; H 0.489 -0.219 1.879; H 1.085 0.593 -0.973"}}, "forward_rate_at_300_°C": {"log10_per_s_in_100_Pa_of_N2": {"ωB97M-V": -7.9, "PBE0-D3(BJ)": -6.8, "r²SCAN-D4": -6.2, "ωB97M(2)": -8.2, "CCSD(T)": -7.9}, "in_ωB97M-V": {"at_high_pressure": {"log10_per_s": -7.9, "Arrhenius_energy_kJ_per_mol": 223, "log10_of_the_prefactor_per_s": 12.4}, "log10_of_the_share_of_10_Pa_of_this_reactant_that_this_step_alone_would_split_at_equilibrium": -2.4}}}, {"reaction": "AlH2(Me-amd) → AlH2(CH3) + CH3NCNCH3", "how": "C moves from C to Al, in a form in which a ligand has partly or wholly let go of the metal", "products_less_the_molecule": {"enthalpy_at_298_K_kJ_per_mol": {"ωB97M-V": 272.2, "PBE0-D3(BJ)": 276.6, "r²SCAN-D4": 268.0, "ωB97M(2)": 271.5, "CCSD(T)": 274.8}, "agreement": "They agree on its sign, and span 9 kJ/mol, or 3% of ωB97M-V's.", "the_same_in_plane_waves": {"rev-vdW-DF2": 255.2, "r²SCAN+rVV10": 274.1, "optB88-vdW": 253.8, "RPBE": 204.2}, "PBE0-D3(BJ)_entropy_at_298_K_and_1_bar_J_per_mol_K": 205}, "saddle": {"notes": "It's the lowest of 16 tries with the learned potential, refined in PBE0-D3(BJ). Only the potential's own saddle, which lies close by, was followed downhill to both sides. At the saddle these bonds of the molecule are already open: Al–N (3.60 Å). So it may join an isomer of the molecule to a complex of the products. The opening's own barrier wasn't calculated, which makes the rate a ceiling for this route, and another molecule's saddle may be of another kind. In ωB97M-V's enthalpy it lies below the separate products.", "over_the_molecule": {"enthalpy_at_298_K_kJ_per_mol": {"ωB97M-V": 255.0, "PBE0-D3(BJ)": 247.9, "r²SCAN-D4": 232.0, "ωB97M(2)": 256.3, "CCSD(T)": 255.5}, "agreement": "They agree on its sign, and span 24 kJ/mol, or 10% of ωB97M-V's.", "the_same_in_plane_waves": {"rev-vdW-DF2": 226.3, "r²SCAN+rVV10": 234.1, "optB88-vdW": 224.9, "RPBE": 215.4}, "PBE0-D3(BJ)_entropy_at_298_K_and_1_bar_J_per_mol_K": 11}, "in_PBE0-D3(BJ)": {"imaginary_wavenumber_cm⁻¹": 415, "breaking": [{"bond": "C–C", "length_Å": 2.155, "PBE0_order": 0.32}, {"bond": "Al–N", "length_Å": 1.887, "PBE0_order": 0.5}], "forming": [{"bond": "Al–C", "length_Å": 2.091, "PBE0_order": 0.49}], "atoms_Å": "Al 0.000 0.000 0.000; C -1.855 -1.340 -2.186; H -2.005 -0.855 -3.153; H -2.790 -1.822 -1.890; H -1.086 -2.103 -2.293; N -1.418 -0.384 -1.184; C -2.207 0.572 -0.831; C -1.125 1.611 0.716; H -0.233 1.725 1.362; H -1.956 1.496 1.409; H -1.204 2.553 0.178; N -3.260 1.141 -1.004; C -4.041 2.160 -0.395; H -4.965 2.287 -0.957; H -3.509 3.114 -0.394; H -4.299 1.902 0.635; H 0.140 -1.087 1.155; H 1.300 0.558 -0.731"}}, "ceiling_on_the_forward_rate_at_300_°C": {"log10_per_s_in_100_Pa_of_N2": {"ωB97M-V": -9.6, "PBE0-D3(BJ)": -9.0, "r²SCAN-D4": -7.5, "ωB97M(2)": -9.7, "CCSD(T)": -9.6}, "in_ωB97M-V": {"at_high_pressure": {"log10_per_s": -9.6, "Arrhenius_energy_kJ_per_mol": 260, "log10_of_the_prefactor_per_s": 14.1}, "log10_of_the_share_of_10_Pa_of_this_reactant_that_this_step_alone_would_split_at_equilibrium": -5.0}}}, {"reaction": "AlH2(Me-amd) → AlH + HMe-amd", "how": "H moves from Al to N, in a form in which a ligand has partly or wholly let go of the metal", "products_less_the_molecule": {"enthalpy_at_298_K_kJ_per_mol": {"ωB97M-V": 300.6, "PBE0-D3(BJ)": 310.4, "r²SCAN-D4": 331.6, "ωB97M(2)": 303.6, "CCSD(T)": 304.5}, "agreement": "They agree on its sign, and span 31 kJ/mol, or 10% of ωB97M-V's.", "the_same_in_plane_waves": {"rev-vdW-DF2": 296.6, "r²SCAN+rVV10": 334.8, "optB88-vdW": 302.0, "RPBE": 274.6}, "PBE0-D3(BJ)_entropy_at_298_K_and_1_bar_J_per_mol_K": 150}, "saddle": {"notes": "It's the lowest of 16 tries with the learned potential, refined in PBE0-D3(BJ). Only the potential's own saddle, which lies close by, was followed downhill to both sides. At the saddle these bonds of the molecule are already open: Al–N (2.80 Å). So it may join an isomer of the molecule to a complex of the products. The opening's own barrier wasn't calculated, which makes the rate a ceiling for this route, and another molecule's saddle may be of another kind. In ωB97M-V's enthalpy it lies below the separate products.", "over_the_molecule": {"enthalpy_at_298_K_kJ_per_mol": {"ωB97M-V": 269.5, "PBE0-D3(BJ)": 250.7, "r²SCAN-D4": 250.6, "ωB97M(2)": 268.4, "CCSD(T)": 265.6}, "agreement": "They agree on its sign, and span 19 kJ/mol, or 7% of ωB97M-V's.", "the_same_in_plane_waves": {"rev-vdW-DF2": 231.2, "r²SCAN+rVV10": 252.0, "optB88-vdW": 237.8, "RPBE": 233.2}, "PBE0-D3(BJ)_entropy_at_298_K_and_1_bar_J_per_mol_K": 1}, "in_PBE0-D3(BJ)": {"imaginary_wavenumber_cm⁻¹": 1358, "breaking": [{"bond": "Al–H", "length_Å": 1.789, "PBE0_order": 0.63}, {"bond": "Al–N", "length_Å": 2.799, "PBE0_order": 0.21}], "forming": [{"bond": "N–H", "length_Å": 1.412, "PBE0_order": 0.33}], "atoms_Å": "Al 0.000 0.000 0.000; C -1.082 -2.537 1.154; H -2.034 -3.031 0.932; H -0.764 -2.856 2.152; H -0.349 -2.906 0.438; N -1.174 -1.099 1.018; C -1.956 -0.399 1.866; C -2.579 -1.078 3.046; H -3.132 -1.962 2.723; H -3.259 -0.418 3.577; H -1.808 -1.420 3.741; N -2.103 0.876 1.626; C -2.678 1.797 2.569; H -2.420 2.810 2.254; H -2.316 1.669 3.595; H -3.771 1.731 2.580; H -0.981 1.234 0.846; H 0.640 -1.023 -1.073"}}, "ceiling_on_the_forward_rate_at_300_°C": {"log10_per_s_in_100_Pa_of_N2": {"ωB97M-V": -11.2, "PBE0-D3(BJ)": -10.4, "r²SCAN-D4": -12.3, "ωB97M(2)": -11.1, "CCSD(T)": -10.9}, "in_ωB97M-V": {"at_high_pressure": {"log10_per_s": -11.2, "Arrhenius_energy_kJ_per_mol": 277, "log10_of_the_prefactor_per_s": 14.0}, "log10_of_the_share_of_10_Pa_of_this_reactant_that_this_step_alone_would_split_at_equilibrium": -7.7}}}, {"reaction": "AlH2(Me-amd) → AlH2(CH3NC(CH3)NCH2) + H", "how": "a covalent bond breaks", "products_less_the_molecule": {"enthalpy_at_298_K_kJ_per_mol": {"ωB97M-V": 366.7, "PBE0-D3(BJ)": 349.8, "r²SCAN-D4": 343.5, "ωB97M(2)": 371.0, "CCSD(T)": 370.3}, "agreement": "They agree on its sign, and span 28 kJ/mol, or 8% of ωB97M-V's.", "the_same_in_plane_waves": {"rev-vdW-DF2": 351.4, "r²SCAN+rVV10": 344.0, "optB88-vdW": 349.0, "RPBE": 331.9}, "PBE0-D3(BJ)_entropy_at_298_K_and_1_bar_J_per_mol_K": 111}, "ceiling_on_the_forward_rate_at_300_°C": {"log10_per_s_in_100_Pa_of_N2": {"ωB97M-V": -16.6, "PBE0-D3(BJ)": -15.1, "r²SCAN-D4": -14.5, "ωB97M(2)": -17.0, "CCSD(T)": -17.0}, "in_ωB97M-V": {"at_high_pressure": {"log10_per_s": -16.6, "Arrhenius_energy_kJ_per_mol": 374, "log10_of_the_prefactor_per_s": 17.4}, "log10_of_the_share_of_10_Pa_of_this_reactant_that_this_step_alone_would_split_at_equilibrium": -11.6}}}, {"reaction": "AlH2(Me-amd) → AlH(Me-amd) + H", "how": "a ligand leaves the metal", "products_less_the_molecule": {"enthalpy_at_298_K_kJ_per_mol": {"ωB97M-V": 375.3, "PBE0-D3(BJ)": 345.4, "r²SCAN-D4": 347.6, "ωB97M(2)": 368.0, "CCSD(T)": 365.9}, "agreement": "They agree on its sign, and span 30 kJ/mol, or 8% of ωB97M-V's.", "the_same_in_plane_waves": {"rev-vdW-DF2": 354.4, "r²SCAN+rVV10": 347.1, "optB88-vdW": 356.0, "RPBE": 333.2}, "PBE0-D3(BJ)_entropy_at_298_K_and_1_bar_J_per_mol_K": 121}, "ceiling_on_the_forward_rate_at_300_°C": {"log10_per_s_in_100_Pa_of_N2": {"ωB97M-V": -17.2, "PBE0-D3(BJ)": -14.5, "r²SCAN-D4": -14.7, "ωB97M(2)": -16.5, "CCSD(T)": -16.3}, "in_ωB97M-V": {"at_high_pressure": {"log10_per_s": -17.2, "Arrhenius_energy_kJ_per_mol": 376, "log10_of_the_prefactor_per_s": 17.1}, "log10_of_the_share_of_10_Pa_of_this_reactant_that_this_step_alone_would_split_at_equilibrium": -11.9}}}, {"reaction": "AlH2(Me-amd) → AlH2 + Me-amd", "how": "a ligand leaves the metal", "products_less_the_molecule": {"enthalpy_at_298_K_kJ_per_mol": {"ωB97M-V": 506.5, "PBE0-D3(BJ)": 483.9, "r²SCAN-D4": 477.2, "ωB97M(2)": 506.7, "CCSD(T)": 501.9}, "agreement": "They agree on its sign, and span 30 kJ/mol, or 6% of ωB97M-V's.", "the_same_in_plane_waves": {"rev-vdW-DF2": 471.9, "r²SCAN+rVV10": 480.1, "optB88-vdW": 472.1, "RPBE": 434.1}, "PBE0-D3(BJ)_entropy_at_298_K_and_1_bar_J_per_mol_K": 177}, "ceiling_on_the_forward_rate_at_300_°C": {"log10_per_s_in_100_Pa_of_N2": {"ωB97M-V": -26.9, "PBE0-D3(BJ)": -24.8, "r²SCAN-D4": -24.2, "ωB97M(2)": -26.9, "CCSD(T)": -26.4}, "in_ωB97M-V": {"at_high_pressure": {"log10_per_s": -26.9, "Arrhenius_energy_kJ_per_mol": 506, "log10_of_the_prefactor_per_s": 19.3}, "log10_of_the_share_of_10_Pa_of_this_reactant_that_this_step_alone_would_split_at_equilibrium": -16.4}}}], "these_channels_together": {"conditions": "10 Pa of the vapour in 100 Pa of N2. In ωB97M-V at 300 °C the fastest is AlH2(Me-amd) → AlH(CH3NC(CH2)NCH3) + H2, which has the rate of its saddle. It's for single molecules, with no oligomer counted.", "fastest_of_them_at_300_°C": "the same in every method", "log10_of_the_forward_rate_per_s": {"100 °C": {"ωB97M-V": -18.7, "PBE0-D3(BJ)": -17.0, "r²SCAN-D4": -16.0, "ωB97M(2)": -19.1, "CCSD(T)": -18.7}, "200 °C": {"ωB97M-V": -12.2, "PBE0-D3(BJ)": -10.9, "r²SCAN-D4": -10.1, "ωB97M(2)": -12.5, "CCSD(T)": -12.2}, "300 °C": {"ωB97M-V": -7.9, "PBE0-D3(BJ)": -6.8, "r²SCAN-D4": -6.2, "ωB97M(2)": -8.2, "CCSD(T)": -7.9}, "400 °C": {"ωB97M-V": -4.9, "PBE0-D3(BJ)": -3.9, "r²SCAN-D4": -3.4, "ωB97M(2)": -5.1, "CCSD(T)": -4.9}}, "spread_across_methods_in_powers_of_ten": {"100 °C": 3.1, "200 °C": 2.4, "300 °C": 2.0, "400 °C": 1.7}, "°C_at_which_the_forward_rate_reaches_0.01_per_s": {"ωB97M-V": 530, "PBE0-D3(BJ)": 490, "r²SCAN-D4": 460, "ωB97M(2)": 535, "CCSD(T)": 530}, "°C_at_which_AlH2(Me-amd) → AlH(CH3NC(CH2)NCH3) + H2_alone_would_split_1%_of_10_Pa_of_its_reactant_at_equilibrium": {"ωB97M-V": 330, "PBE0-D3(BJ)": 350, "r²SCAN-D4": 330, "ωB97M(2)": 335, "CCSD(T)": 315}}, "species": [{"species": "AlH2(Me-amd)", "spin_in_ωB97M-V": "singlet", "in_PBE0-D3(BJ)": {"ligands": [{"ligand": "Me-amd", "count": 1, "distances_Å": {"Al–N": [1.928, 1.931]}, "summed_bond_order": 1.02, "intrinsic_charge_e": -0.31}, {"ligand": "H", "count": 2, "distances_Å": {"Al–H": [1.593]}, "summed_bond_order": 0.9, "intrinsic_charge_e": -0.26}], "centre's_charge_e": {"intrinsic": 0.83, "Bader": 2.34}, "dipole_moment_D": 4.54, "highest_filled_level_eV": -6.38, "orbital_gap_eV": 5.97, "zero_point_energy_kJ_per_mol": 382.1, "entropy_at_298_K_J_per_mol_K": 398, "atoms_Å": "Al 0.000 0.000 0.000; C -0.574 -3.028 0.930; H -1.525 -3.517 0.691; H -0.245 -3.385 1.912; H 0.158 -3.373 0.200; N -0.657 -1.598 0.863; C -1.470 -0.862 1.607; C -2.417 -1.387 2.629; H -2.273 -2.450 2.805; H -3.445 -1.223 2.298; H -2.291 -0.848 3.570; N -1.341 0.426 1.319; C -2.086 1.460 1.976; H -1.867 2.415 1.500; H -1.824 1.555 3.036; H -3.168 1.302 1.910; H 1.485 0.405 0.409; H -0.478 0.177 -1.509"}}, {"species": "AlH(Me-amd)", "spin_in_ωB97M-V": "doublet", "in_PBE0-D3(BJ)": {"ligands": [{"ligand": "Me-amd", "count": 1, "distances_Å": {"Al–N": [1.931, 1.934]}, "summed_bond_order": 1.07, "intrinsic_charge_e": -0.32}, {"ligand": "H", "count": 1, "distances_Å": {"Al–H": [1.602]}, "summed_bond_order": 0.91, "intrinsic_charge_e": -0.24}], "centre's_charge_e": {"intrinsic": 0.56, "Bader": 1.62}, "atoms_Å": "Al 0.000 0.000 0.000; C -0.586 -3.033 0.892; H -1.523 -3.550 0.656; H -0.252 -3.369 1.880; H 0.157 -3.365 0.168; N -0.713 -1.608 0.804; C -1.510 -0.876 1.572; C -2.395 -1.399 2.649; H -2.416 -2.486 2.662; H -3.411 -1.024 2.517; H -2.044 -1.043 3.622; N -1.391 0.412 1.275; C -2.100 1.450 1.963; H -1.814 2.414 1.544; H -1.872 1.479 3.035; H -3.186 1.354 1.853; H -0.400 0.222 -1.536"}}, {"species": "H", "spin_in_ωB97M-V": "doublet"}, {"species": "AlH2", "spin_in_ωB97M-V": "doublet", "in_PBE0-D3(BJ)": {"ligands": [{"ligand": "H", "count": 2, "distances_Å": {"Al–H": [1.601]}, "summed_bond_order": 0.94, "intrinsic_charge_e": -0.22}], "centre's_charge_e": {"intrinsic": 0.43, "Bader": 1.45}, "atoms_Å": "Al 0.000 0.000 0.000; H 0.896 1.289 0.314; H -1.083 0.102 -1.176"}}, {"species": "Me-amd", "spin_in_ωB97M-V": "doublet", "in_PBE0-D3(BJ)": {"bond_lengths_Å": {"C–H": [1.09, 1.1], "C–N": [1.32, 1.33, 1.43], "C–C": [1.5]}, "atoms_Å": "C 0.000 0.000 0.000; H -0.305 0.853 -0.605; H 0.643 0.364 0.812; H -0.892 -0.425 0.479; N 0.674 -0.959 -0.820; C 1.104 -2.068 -0.248; C 0.920 -2.362 1.213; H -0.140 -2.379 1.479; H 1.360 -3.327 1.449; H 1.391 -1.594 1.831; N 1.739 -3.004 -0.951; C 1.951 -2.793 -2.351; H 1.500 -3.632 -2.890; H 1.565 -1.849 -2.737; H 3.027 -2.865 -2.543"}}, {"species": "AlH2(CH3NC(CH3)NCH2)", "spin_in_ωB97M-V": "doublet", "in_PBE0-D3(BJ)": {"ligands": [{"ligand": "CH3NC(CH3)NCH2", "count": 1, "distances_Å": {"Al–N": [1.923, 1.959]}, "summed_bond_order": 0.99, "intrinsic_charge_e": -0.33}, {"ligand": "H", "count": 2, "distances_Å": {"Al–H": [1.589]}, "summed_bond_order": 0.9, "intrinsic_charge_e": -0.25}], "centre's_charge_e": {"intrinsic": 0.84, "Bader": 2.34}, "atoms_Å": "Al 0.000 0.000 0.000; C -2.494 -1.514 1.164; H -3.341 -1.399 1.828; H -2.330 -2.446 0.648; N -1.628 -0.514 0.960; C -1.679 0.706 1.516; C -2.738 1.124 2.466; H -2.742 0.466 3.340; H -2.597 2.149 2.800; H -3.722 1.039 1.996; N -0.657 1.445 1.086; C -0.427 2.799 1.493; H -1.254 3.463 1.217; H 0.470 3.171 0.999; H -0.268 2.888 2.573; H -0.215 0.192 -1.563; H 1.314 -0.701 0.556"}}, {"species": "AlH(CH3NC(CH2)NCH3)", "spin_in_ωB97M-V": "singlet", "in_PBE0-D3(BJ)": {"ligands": [{"ligand": "CH3NC(CH2)NCH3", "count": 1, "distances_Å": {"Al–N": [1.784, 1.784]}, "summed_bond_order": 1.56, "intrinsic_charge_e": -0.86}, {"ligand": "H", "count": 1, "distances_Å": {"Al–H": [1.569]}, "summed_bond_order": 0.92, "intrinsic_charge_e": -0.21}], "centre's_charge_e": {"intrinsic": 1.08, "Bader": 2.32}, "atoms_Å": "Al 0.000 0.000 0.000; C -0.326 1.218 3.361; H -0.030 2.225 3.615; H -0.723 0.587 4.142; C -0.203 0.763 2.106; N -0.542 -0.513 1.621; C -1.086 -1.507 2.489; H -2.032 -1.182 2.940; H -0.399 -1.756 3.307; H -1.281 -2.420 1.927; N 0.291 1.457 0.987; C 0.739 2.808 1.102; H -0.062 3.477 1.441; H 1.571 2.905 1.809; H 1.083 3.165 0.131; H 0.140 -0.532 -1.470"}}, {"species": "H2", "spin_in_ωB97M-V": "singlet", "in_PBE0-D3(BJ)": {"bond_lengths_Å": {"H–H": [0.74]}, "atoms_Å": "H 0.000 0.000 0.000; H -0.017 0.678 -0.309"}}, {"species": "AlH", "spin_in_ωB97M-V": "singlet", "in_PBE0-D3(BJ)": {"ligands": [{"ligand": "H", "count": 1, "distances_Å": {"Al–H": [1.665]}, "summed_bond_order": 0.94, "intrinsic_charge_e": -0.26}], "centre's_charge_e": {"intrinsic": 0.26, "Bader": 0.78}, "atoms_Å": "Al 0.000 0.000 0.000; H 0.126 -0.850 1.426"}}, {"species": "HMe-amd", "spin_in_ωB97M-V": "singlet", "in_PBE0-D3(BJ)": {"bond_lengths_Å": {"C–H": [1.09, 1.1], "C–N": [1.27, 1.37, 1.44], "C–C": [1.5], "N–H": [1.0]}, "atoms_Å": "C 0.000 0.000 0.000; H 0.200 0.490 -0.953; H -0.749 0.607 0.527; H -0.468 -0.968 -0.223; N 1.232 -0.131 0.734; C 1.192 -0.668 1.888; C -0.049 -1.161 2.576; H 0.160 -1.574 3.563; H -0.527 -1.937 1.976; H -0.771 -0.349 2.683; N 2.356 -0.861 2.578; H 2.276 -1.028 3.563; C 3.595 -0.322 2.087; H 3.803 -0.719 1.093; H 3.566 0.769 2.000; H 4.399 -0.611 2.762"}}, {"species": "AlH2(CH3)", "spin_in_ωB97M-V": "singlet", "in_PBE0-D3(BJ)": {"ligands": [{"ligand": "CH3", "count": 1, "distances_Å": {"Al–C": [1.95]}, "summed_bond_order": 0.86, "intrinsic_charge_e": -0.38}, {"ligand": "H", "count": 2, "distances_Å": {"Al–H": [1.589]}, "summed_bond_order": 0.91, "intrinsic_charge_e": -0.24}], "centre's_charge_e": {"intrinsic": 0.86, "Bader": 2.25}, "atoms_Å": "Al 0.000 0.000 0.000; C 1.526 -0.156 1.204; H 1.599 0.713 1.865; H 2.477 -0.270 0.682; H 1.400 -1.026 1.859; H -1.432 0.369 0.581; H 0.150 -0.248 -1.562"}}, {"species": "CH3NCNCH3", "spin_in_ωB97M-V": "singlet", "in_PBE0-D3(BJ)": {"bond_lengths_Å": {"C–H": [1.09], "C–N": [1.21, 1.44]}, "atoms_Å": "C 0.000 0.000 0.000; H 0.836 -0.101 0.694; H -0.119 1.063 -0.217; H -0.908 -0.365 0.488; N 0.309 -0.707 -1.219; C -0.330 -1.608 -1.723; N -0.828 -2.584 -2.246; C -1.833 -2.596 -3.281; H -2.715 -3.130 -2.923; H -1.450 -3.139 -4.146; H -2.132 -1.594 -3.599"}}], "relaxed_again_in_plane_waves": {"method": "From the same search, relaxed in rev-vdW-DF2 with the spin held, and with vibrations by finite differences. Its entropy is harmonic, at 1 bar, with softer modes raised to 50 cm⁻¹.", "species": [{"species": "AlH2(Me-amd)", "in_rev-vdW-DF2": {"spin": "singlet", "entropy_at_298_K_J_per_mol_K": 412, "wavenumbers_cm⁻¹_(imaginary_as_negative)": "48 70 81 122 139 158 236 265 312 417 453 482 571 575 590 630 753 799 950 1011 1073 1085 1104 1127 1145 1255 1349 1392 1408 1423 1427 1447 1448 1452 1452 1495 1532 1839 1846 2894 2900 2931 2940 2956 3008 3019 3021 3059"}}]}, "notes_on_the_results": {"doubts": ["The DFT code warned of Me-amd in CCSD(T) (reference not lowest), so that method's value is less sure."]}, "run_times": ["search over shapes, conformers and spins, with the learned potential OrbMol-v2, 11 runs (2 to 18 atoms): 10 to 106 s each on 4 vCPUs (AMD EPYC, Intel Xeon).", "rev-vdW-DF2 relaxations and vibrations in plane waves, in the DFT code (18 atoms): 1,510 s on 8 vCPUs (AMD EPYC).", "single points in four functionals in plane waves, in the DFT code, 16 runs (1 to 18 atoms): 44 to 327 s each on 8 vCPUs (AMD EPYC).", "PBE0-D3(BJ) relaxations and vibrations, in the DFT code, 4 runs (16 to 18 atoms): 66 to 171 s each on 8 vCPUs (AMD EPYC).", "single points in four functionals, with PBE0's charges and bond orders, in the DFT code, 7 runs (16 to 18 atoms): 49 to 99 s each on 8 vCPUs (AMD EPYC).", "survey of the ways to fall apart, with the learned potential OrbMol-v2 (18 atoms): 93 s on 4 vCPUs (AMD EPYC).", "CCSD(T) in a triple-zeta basis, and MP2 in a quadruple-zeta one, in the DFT code, 10 runs (15 to 18 atoms): 43 to 692 s each on 16 vCPUs (AMD EPYC, Intel Xeon).", "PBE0-D3(BJ) relaxations and vibrations, in the DFT code, 8 runs (1 to 16 atoms): 3 to 83 s each on 4 vCPUs (AMD EPYC).", "single points in four functionals, with PBE0's charges and bond orders, in the DFT code, 8 runs (1 to 16 atoms): 4 to 64 s each on 4 vCPUs (AMD EPYC).", "CCSD(T) in a triple-zeta basis, and MP2 in a quadruple-zeta one, in the DFT code, 5 runs (1 to 7 atoms): 2 to 7 s each on 4 vCPUs (AMD EPYC).", "search for a saddle point, with the learned potential OrbMol-v2, 6 runs (18 atoms): 161 to 330 s each on 4 vCPUs (AMD EPYC, Intel Xeon).", "PBE0-D3(BJ) saddle search and vibrations, in the DFT code, 3 runs (18 atoms): 71 to 97 s each on 8 vCPUs (AMD EPYC).", "CCSD(T) in a triple-zeta basis, and MP2 in a quadruple-zeta one, in the DFT code (11 atoms): 32 s on 8 vCPUs (AMD EPYC)."]}